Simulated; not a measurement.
{"formula": "YVO4", "space_group": "I4_1/amd", "property": "each d shell's own U and V, and the gap and moments with them", "method": {"name": "linear response for U and V in r²SCAN, starting from the crystal as relaxed in r²SCAN", "program": "dft", "settings": {"element": "V"}, "run_in": "r²SCAN+U+V", "as_run": ["The DFT code calculated U and V by linear response in r²SCAN, without spin and with no atom moved, and repeated that until they were self-consistent."], "by_quantity": ["band gap: r²SCAN with its own U and V"], "in_general": "U, the repulsion within a d shell, and V, that with the ligands' p shells, come from their occupations' response to shifted levels, self-consistently in r²SCAN, on the ground state's structure and magnetic order. A U belongs to its functional and orbitals, here the 2+ ions'. Gaps missed measured ones by 0.4 eV on average in chlorides, bromides and chalcogenides, and 1 in oxides. MnF₂'s is over 3 eV too narrow. The DFT code calculates the states, their responses and each U and V. Our own scripts take means, gaps and orbitals' shares from its outputs, and the middle of any V that it gives only as a range.", "caveats": ["U and V are calculated, but the orbitals on which they act were chosen here partly for giving gaps nearer to some measured ones, perhaps including this crystal's."]}, "notes": ["The DFT code calculated U and V by linear response in r²SCAN, without spin and with no atom moved, and repeated that until they were self-consistent."], "values": {"mean_U_by_linear_response_in_r²SCAN_in_eV": 6.18, "mean_V_to_the_ligands_by_linear_response_in_r²SCAN_in_eV": 1.33, "band_gap_by_r²SCAN+U+V_in_eV": 4.4, "band_gap_by_r²SCAN+U_with_its_own_U_and_no_V_in_eV": 3.94, "largest_moment_of_an_atom_by_r²SCAN+U+V_in_μB": 0}, "structure": {"origin_choice": 2, "cell": {"a": 7.129, "c": 6.284}, "sites": [["Y", "4a", 0, 0.75, 0.125], ["V", "4b", 0, 0.25, 0.375], ["O", "16h", 0, 0.066, 0.2014]], "relaxed_in": "r²SCAN", "starting_structure": "a measured one from the Crystallography Open Database"}, "notes_on_the_results": {"notes": ["U: V 6.18 and Y 3.05 eV. V: V–O 1.33 eV at 1.71 Å; Y–O 1.12 eV at 2.30 Å and 0.88 eV at 2.43 Å.", "Raising the d levels of one V atom drives electrons out of its shell at 0.428 per eV with the potential held, and at 0.122 once the other electrons have responded. U is roughly the difference of those two rates' reciprocals.", "Occupations of the natural d orbitals, out of 1: V, 3.03 electrons, 0.35 × 2, 0.33, 0.26, 0.24 of each spin; Y, 1.12 electrons, 0.15, 0.11 × 3, 0.07 of each spin.", "Band gap: U and V give 4.40 eV, the same U alone gives 3.94 eV, and plain r²SCAN gives 3.34 eV.", "Within 0.3 eV of the k-mesh's band edges, the valence band is 98% O p, and the conduction band 73% V d, 19% Y d and 8% O p. Here d is counted on the 2+ ions' orbitals."]}, "run_times": {"this_calculation": ["r²SCAN+U+V self-consistent Hubbard parameters by DFPT with ground states and bands (12 atoms, 2×2×2 k-mesh, 4-point q-mesh): 3.3 min on 4 vCPUs (AMD EPYC)."]}}